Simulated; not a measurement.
{"formula": "SrPdBi", "space_group": "Pnma", "property": "dilute substitutional solute", "of": {"solute": "Al"}, "method": {"name": "r²SCAN+rVV10 supercell, relaxed in a fixed cell and corrected for its strain", "program": "dft", "known_error": "In pure non-magnetic metals, plain r²SCAN missed 22 measured heats of solution by 0.13 eV on average and up to 0.5, 32 changes of volume by 0.6 Å³ and up to 3.8, with transition metals' the worst, and 18 bindings with a vacancy by 0.07 eV and up to 0.2, and all three heats at saturation were 0.3 to 0.7 eV too high; no compound was checked."}, "notes": ["One atom of Al took the place of one of Bi or Pd or Sr in a supercell of 48 atoms that repeats every 11.4 Å, and the atoms were relaxed in the fixed cell. Each of three unlike sites was calculated.", "The values leave out spin–orbit coupling."], "caution": "The crystal's structure or ground state is in some doubt; see the notes after the results.", "values": {"replaces": "Bi", "heat_of_solution_from_its_element_eV": -0.19, "chemical_potential_of_the_replaced_atom_for_that_heat_from_its_element_eV": -0.84, "heat_of_solution_at_saturation_eV": 1.68, "change_of_volume_Å3_per_solute_atom": -8.2}, "structure": {"cell": {"a": 7.855, "b": 4.838, "c": 8.201}, "sites": [["Sr", "4c", 0.0098, 0.25, 0.1997], ["Pd", "4c", 0.3126, 0.25, 0.9181], ["Bi", "4c", 0.19, 0.25, 0.5915]], "relaxed_in": "r²SCAN+rVV10", "starting_structure": "a calculated one from the Open Quantum Materials Database"}, "ground_state": {"method": "r²SCAN+rVV10", "program": "dft", "energy_above_hull_meV_per_atom": 0, "magnetic_order": "none"}, "notes_on_the_results": {"notes": ["Its heat of solution on Bi is −0.19 eV, counted from fcc Al (space group Fm-3m), so dissolving it gives off heat. That is for the growth of the host that favours the solute most, with a chemical potential, counted from the element at 0 K, of −0.84 eV for Bi, in equilibrium with solid SrPd₂ from the Materials Project and solid Sr₃PdBi₂ from Alexandria. The heat would be 0.20 eV on Pd and 0.88 eV on Sr, in the growth that favours each. So those differences needn't be site preferences. The Al prefers the site of Bi to that of Pd by 0.55 eV where the host is grown poorest in Bi, the site of Pd to that of Bi by 0.20 eV where it is poorest in Pd, and the site of Pd to that of Bi by 0.21 eV where it is poorest in Sr. At saturation the heat on Bi is 1.68 eV, with chemical potentials, counted from the elements at 0 K, of −1.63 eV for Al and −0.59 eV for Bi, in equilibrium with solid Pd₂Al from the Materials Project and solid Sr₃PdBi₂ from Alexandria. That heat depends on how stable solid Sr₃PdBi₂ really is, for which only a predicted structure was used. The higher the heat at saturation, the less dissolves.", "With the Al on Bi, relaxing moves the nearest atoms: 4 Pd by 0.31 Å inwards on average; 2 Sr by 0.05 Å outwards. The Al ends 0.10 Å off the site, and as nearest neighbours has 4 Pd at 2.51 to 2.54 Å and 2 Sr at 3.36 Å. By the cell's stress and the host's bulk modulus, each atom of Al would shrink the crystal by 8.2 Å³, or 32% of a mean atom's volume. This state has no moments, and no run started with one on the solute.", "On Pd the Al would change the volume by +7.7 Å³, and has 4 Bi at 2.82 to 2.88 Å and 3 Sr at 3.35 to 3.51 Å. On Sr it would change the volume by −7.5 Å³, ends 0.68 Å off the site, and has 3 Pd at 2.59 to 2.66 Å and 1 Bi at 3.07 Å.", "No site between the atoms was calculated. Each cell was relaxed again after the Al had been pushed 0.3 Å off its place, so that no symmetry could hold it. That gained no more than 0.02 eV. A lower form may still have been missed. Zero-point motion and the entropy of vibrations are left out.", "The remaining notes are on the crystal's structure and ground state.", "Learned potentials relaxed some other structures of this formula and put them higher, and DFT didn't calculate them, so one may still be lower."]}, "run_times": {"this_property": ["Choice of a supercell: 2 s on 16 vCPUs (AMD EPYC).", "r²SCAN+rVV10 single point, 9 runs: from 23 s (12 atoms, 500 k-points) to 6.5 min (48 atoms, 5×5×5 k-mesh) on 16 vCPUs (Intel Xeon), summing to 22 min.", "r²SCAN+rVV10 relaxation in a fixed cell, 9 runs (48 atoms, 16 k-points): from 36 s (5 steps) to 2.1 min (6 steps) on 16 vCPUs, summing to 12 min.", "Together these used 9.2 vCPU-hours.", "Its runs, timed or not, include those on the perfect crystal, but not any shared ones behind its elements' energies and its competing phases."]}}